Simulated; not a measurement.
{"formula": "Cs3RbTl2I6", "space_group": "C2/m", "property": "orbital make-up of the electronic states", "method": {"name": "r²SCAN+rVV10, with Löwdin's projections of the states", "program": "our DFT code", "known_error": "In our tests on 61 crystals, our DFT code and VASP agreed within 0.05 eV on a centre and 1 point on a share nine times in ten, but another choice of orbitals often changes a share by 10 to 60% of itself, and typically moves a centre by 0.1 eV, or by 0.3 for an early metal's d and 0.7 for a metal's p."}, "notes": ["Our DFT code projects the states on free atoms' orbitals, made orthogonal by Löwdin's method, and our own script averages over energy, so counts and shares are approximate.", "A shell's centre is the mean energy of the middle 80% of its filled states, over all its element's atoms, and its marks are the means around their 10% and 90% points. Its count includes its share of the bonds, so a formally empty shell has one too.", "Energies are from the valence-band top, and states are counted down to −17 eV. A shell may have gaps between its marks, so its centre is a mean and needn't be a level. Weight in a distant band can pull a mark far out, and the centre too.", "The shares of the highest filled and the lowest empty state are means over any states that are degenerate with them. Those within 0.3 eV can differ, since a flatter band nearby can outweigh that state.", "The rest of the states lies in shells that aren't named, such as most elements' outer s, or in no orbital, as between the atoms. Most metals' empty p shells aren't projected on, so their neighbours' counts and shares take in part of that weight.", "The empty d shell of Cs isn't projected on, so the other atoms' shares take in part of that weight.", "These states are calculated without spin–orbit coupling, which would split Cs 5p, I 5p, Rb 4p and Tl 6p.", "The remaining notes are on the crystal's structure and ground state.", "Without spin–orbit coupling, the gap in r²SCAN+rVV10 of a halide of Tl or Pb is typically about 10% too narrow.", "With spin–orbit coupling a gap in r²SCAN+rVV10 is usually too narrow, so it needn't be nearer the real one than the gap without."], "values": {"filled_shells": {"Cs 5p": {"electrons_per_atom": 6.0, "centre_eV": -7.36, "lower_mark_eV": -7.4, "upper_mark_eV": -7.3}, "Rb 4p": {"electrons_per_atom": 6.0, "centre_eV": -9.74, "lower_mark_eV": -9.9, "upper_mark_eV": -9.7}, "Tl 6s": {"electrons_per_atom": 2.0, "centre_eV": -3.6, "lower_mark_eV": -4.2, "upper_mark_eV": -0.1}, "Tl 6p": {"electrons_per_atom": 0.9, "centre_eV": null, "lower_mark_eV": null, "upper_mark_eV": -1.0}, "I 5p": {"electrons_per_atom": 5.6, "centre_eV": -0.9, "lower_mark_eV": -1.6, "upper_mark_eV": -0.4}}, "shares_within_0.3_eV_of_the_valence_band_top_percent": {"I 5p": 77, "Tl 6s": 20, "the rest": 3}, "shares_within_0.3_eV_of_the_conduction_band_bottom_percent": {"Tl 6p": 66, "I 5p": 6, "the rest": 28}, "shares_of_the_highest_filled_state_percent": {"I 5p": 77, "Tl 6s": 21, "the rest": 2}, "shares_of_the_lowest_empty_state_percent": {"Tl 6p": 59, "I 5p": 5, "the rest": 36}}, "structure": {"cell": {"a": 8.99, "b": 15.574, "c": 9.064, "beta": 109.32}, "sites": [["Cs", "2a", 0, 0, 0], ["Cs", "4g", 0, 0.3354, 0], ["Rb", "2d", 0, 0.5, 0.5], ["Tl", "4h", 0, 0.1675, 0.5], ["I", "4i", 0.2343, 0, 0.725], ["I", "8j", 0.2463, 0.3298, 0.7275]], "relaxed_in": "r²SCAN+rVV10", "starting_structure": "a calculated one from the Alexandria database"}, "ground_state": {"method": "r²SCAN+rVV10", "program": "our DFT code", "energy_above_hull_meV_per_atom": 37, "magnetic_order": "none"}, "notes_on_the_results": {"notes": ["Part of Tl 6p lies far down, among the s bands, which pull its lower mark down to −11.2 eV, and can pull its centre too, which comes out at −2.56 eV, so neither is given as a value.", "The highest energy at which Cs 5p holds most of the states is −7.25 eV, and the next band begins 3.00 eV above that. The highest energy at which Rb 4p holds most of the states is −9.70 eV, and the next band begins 2.20 eV above that."]}, "run_times": {"this_property": ["Our DFT code, r²SCAN+rVV10 single point with density of states (12 atoms, 48 k-points, 448-point k-mesh for the density of states): 92 s on 16 vCPUs (Intel Xeon)."]}}